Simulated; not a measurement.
{"formula": "Fe3Co2Pt3", "space_group": "Immm", "property": "magnetic moments under pressure", "method": {"name": "r²SCAN, from cells of slightly less and more volume with the shape and atoms relaxed, at 0 K", "program": "dft", "known_error": "In our tests of r²SCAN on three strongly magnetic metals, the net moment's fall with pressure was within 12% of the measured one in two of them, but three times too small in YFe₂, and in 29 crystals whose d ln m/d ln V was 1 or more, another meta-GGA found no magnetic order in half, and typically differed by a factor of two in the rest."}, "notes": ["The values leave out spin–orbit coupling.", "The remaining notes are on the crystal's structure and ground state.", "r²SCAN puts the magnetic metals Cr, Fe and Co too low in energy beside many of their compounds, so one that has been made can seem unstable, most of all where that element is among its competing phases.", "r²SCAN can give a metal moments that are too large, or that the real one lacks, and can choose the wrong order."], "structure": {"cell": {"a": 3.686, "b": 3.806, "c": 14.979}, "sites": [["Fe", "2a", 0, 0, 0], ["Fe", "4j", 0.5, 0, 0.3637], ["Co", "4i", 0, 0, 0.2507], ["Pt", "2c", 0.5, 0.5, 0], ["Pt", "4j", 0.5, 0, 0.1301]], "relaxed_in": "r²SCAN", "starting_structure": "a calculated one from the Alexandria database"}, "values": {"log_moment_slope_with_log_volume": 0.48, "hydrostatic_bulk_modulus_GPa": 209}, "ground_state": {"method": "r²SCAN", "program": "dft", "energy_above_hull_meV_per_atom": 70, "magnetic_order": "ferromagnetic"}, "notes_on_the_results": {"notes": ["With 2% less and more volume (steps of 0.02 in ln V), and the shape and atoms relaxed, in the same magnetic order, the pressure changes by +4.47 and −3.90 GPa, which is a bulk modulus of 209 GPa. Each 1% of volume changes a by 0.20%, b by 0.45% and c by 0.34%.", "The integral of the spin density's size, which is 1.96 μB per atom, changes by −0.93% when squeezed and by +1.00% when stretched, so d ln m/d ln V is 0.48. The net moment changes by −0.118 and +0.137 μB per formula unit."]}, "run_times": {"this_property": ["r²SCAN relaxation in a fixed cell, 8 runs (8 atoms, 1,125 k-points, spin-polarised): from 31 s (1 step) to 65 s (4 steps) on 16 vCPUs, summing to 6.5 min."]}}